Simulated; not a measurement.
{"material": "amorphous B₄₅Si₃₉H₁₆ at 1.946 g/cm³", "family": "covalent amorphous films", "design": {"base": "B", "second": "H", "second_percent": 16, "third": "Si", "third_percent": 39, "fourth": null, "fourth_percent": 0, "packing": 86}, "nominal_atomic_percent": {"B": 45.0, "H": 16.0, "Si": 39.0}, "method": "One cell of this glass, which learned potentials quenched from the melt and DFT then relaxed. One cell's values scatter about the glass's. Springs hindered gas molecules from forming while it was hot, and where there is Si they also hinder any O from bonding to C or H. The density is an input. So fast a quench leaves far more dangling bonds than a real film has, and the composition may really crystallise or unmix. VASP then calculated the cells in r²SCAN+rVV10 at one k-point, without spin. A cell counts as relaxed if no force is over 0.15 eV/Å. A learned potential proposes how the ions follow a strain or a field, and directions in which it slides are pinned. That can leave one cell's modulus a fifth too high. The moduli are Voigt's averages, an upper bound. Neighbours are counted within 0.4 Å of the sum of their covalent radii but not across four-membered rings, and their means are over the atoms other than hydrogen. The mean bond length averages each kind of bond's median, and leaves out bonds to hydrogen. The formation energy is from the elements' crystals and molecules, whose runs had their own cutoff and k-meshes, with no correction. The electrons' responses are plain r²SCAN's. The spectrum is of independent electrons on a finer mesh, with the empty bands raised by HSE06's shift. The index is at 633 nm, from ε∞ in a finite field, with that spectrum's dispersion. A defect's absorption can pull a cell's index below √ε∞.", "check_against_measurements": {"summary": "Against measurements on deposited films, at their measured densities, this method's mean error, and its root-mean-square error in a change, were: Young's modulus 15% high and 31% (9 cases, and 4 with no value); index 31% high and 76% (10 cases, and 7 with no value); dielectric constant κ 4% low and 23% (13 cases, and 1 with no value). Over amorphous materials of all sorts, they were 1% high and 2% for 50 bond lengths, and 1% high and 13% for 53 coordination numbers. The index did no better than predicting no change. No formation energy or thermal conductivity was compared.", "properties": {"Young's modulus": {"bar": "missed, with an error in a change of 31%, against a bar of 22% and 143% for predicting no change", "least_change_taken_as_resolved": "37%"}, "dielectric constant κ": {"bar": "missed, with an error in a change of 23%, against a bar of 15% and 40% for predicting no change", "least_change_taken_as_resolved": "27%"}, "mean bond length": {"bar": "missed, with an error in a change of 2.7% among films, against a bar of 2% and 22% for predicting no change", "least_change_taken_as_resolved": "4%"}, "mean coordination number": {"bar": "missed, with an error in a change of 13% (15% among films), against a bar of 10% and 69% for predicting no change", "least_change_taken_as_resolved": "17%"}}, "failed": {"refractive index": "an error in a change of 76%, against a bar of 3.5% and 18% for predicting no change"}}, "atoms_in_the_cell": {"B": 52, "H": 18, "Si": 45}, "density_g_per_cm3": 1.946, "youngs_modulus_gpa": 88.536, "mean_coordination": 5.01, "mean_bond_length_angstrom": 2.019, "formation_energy_ev_per_atom": 0.212, "pressure_gpa": -3.522, "bulk_modulus_gpa": 50.98, "shear_modulus_gpa": 36.569, "failures": [], "structure_from_the_learned_potential": {"cubic_cell_side_angstrom": 11.631, "positions_angstrom": {"B": [[9.092, 3.632, 4.162], [7.046, 7.811, 7.33], [1.4, 4.477, 7.765], [4.973, 10.595, 4.666], [9.267, 6.324, 9.981], [5.113, 0.161, 3.284], [8.948, 8.025, 9.868], [10.98, 1.629, 8.097], [11.539, 4.547, 8.778], [6.097, 8.929, 3.818], [5.758, 3.271, 7.381], [4.76, 8.105, 3.055], [2.598, 3.333, 8.568], [1.816, 2.973, 6.956], [7.695, 6.176, 7.324], [6.481, 3.24, 2.533], [9.057, 1.083, 1.996], [11.621, 3.278, 7.351], [7.087, 10.095, 9.286], [0.79, 1.57, 7.097], [7.848, 8.744, 8.655], [7.649, 6.939, 9.084], [4.56, 8.809, 4.694], [6.372, 10.582, 3.217], [9.814, 7.988, 6.651], [5.339, 10.882, 1.778], [8.7, 5.486, 8.522], [10.859, 7.287, 7.805], [3.744, 11.465, 2.17], [7.486, 4.125, 3.879], [2.666, 10.321, 2.955], [11.4, 1.823, 9.821], [8.369, 8.916, 6.976], [0.802, 0.913, 8.754], [5.766, 9.206, 2.085], [3.548, 5.342, 5.277], [10.562, 7.401, 9.526], [5.091, 5.983, 5.409], [3.203, 8.732, 3.371], [9.537, 6.165, 6.985], [0.079, 3.488, 10.258], [10.435, 5.85, 8.696], [6.37, 5.321, 4.478], [6.475, 4.961, 2.764], [1.488, 4.289, 9.546], [1.563, 2.357, 9.83], [3.506, 11.534, 3.902], [8.291, 7.363, 6.132], [10.597, 3.088, 8.944], [3.232, 9.957, 4.619], [2.213, 1.692, 8.134], [3.939, 9.599, 1.805]], "H": [[10.996, 3.675, 6.306], [2.222, 7.942, 3.189], [0.436, 9.601, 5.835], [2.936, 0.803, 4.436], [3.243, 0.611, 1.414], [0.872, 11.384, 9.023], [11.479, 2.192, 3.269], [2.286, 5.569, 0.422], [0.38, 7.371, 7.492], [0.694, 0.899, 6.119], [2.532, 10.0, 5.58], [11.463, 7.687, 10.267], [8.212, 9.959, 6.411], [2.226, 1.994, 10.761], [10.909, 1.162, 10.693], [2.035, 5.1, 10.217], [10.066, 0.995, 7.671], [1.516, 10.4, 2.654]], "Si": [[5.093, 11.594, 6.429], [3.041, 9.698, 9.135], [0.582, 7.257, 2.517], [7.854, 7.817, 4.134], [3.925, 7.277, 10.036], [9.732, 11.283, 0.769], [2.995, 3.418, 5.305], [8.775, 8.782, 0.086], [7.744, 3.635, 11.101], [9.532, 9.471, 3.678], [10.127, 4.933, 5.399], [11.016, 8.703, 5.291], [5.124, 1.146, 9.87], [1.976, 6.03, 6.463], [7.926, 10.901, 10.918], [6.128, 0.378, 0.267], [6.774, 7.963, 0.853], [3.627, 0.198, 8.274], [4.919, 2.254, 5.912], [2.92, 4.353, 3.056], [10.538, 9.066, 1.621], [3.498, 9.135, 11.421], [7.851, 6.318, 2.145], [8.268, 11.528, 3.468], [5.137, 7.769, 6.437], [9.182, 5.367, 0.217], [7.465, 2.167, 7.417], [4.733, 6.073, 3.38], [5.996, 1.897, 3.903], [4.614, 3.336, 9.058], [6.152, 6.798, 10.48], [1.321, 5.271, 1.518], [10.207, 2.666, 2.63], [7.463, 2.076, 1.189], [6.336, 4.931, 6.552], [5.533, 4.512, 10.939], [4.9, 4.106, 1.64], [11.089, 4.026, 0.642], [9.964, 9.164, 8.407], [6.558, 0.12, 8.253], [8.657, 3.497, 8.926], [0.221, 6.564, 4.767], [8.169, 1.944, 5.054], [5.339, 9.407, 10.029], [3.205, 7.704, 7.819]]}}, "structure_relaxed_by_dft": {"cubic_cell_side_angstrom": 11.631, "positions_angstrom": {"B": [[9.096, 3.608, 4.139], [7.083, 7.834, 7.256], [1.337, 4.425, 7.746], [5.03, 10.611, 4.656], [9.294, 6.342, 9.97], [5.103, 0.185, 3.284], [8.975, 8.062, 9.801], [10.974, 1.562, 8.204], [11.51, 4.518, 8.794], [6.158, 8.941, 3.794], [5.732, 3.339, 7.349], [4.795, 8.135, 3.064], [2.566, 3.328, 8.559], [1.736, 2.915, 6.972], [7.733, 6.196, 7.285], [6.485, 3.243, 2.486], [9.033, 1.116, 1.942], [11.559, 3.195, 7.391], [7.022, 10.043, 9.277], [0.762, 1.478, 7.173], [7.878, 8.748, 8.608], [7.695, 6.936, 9.038], [4.635, 8.815, 4.713], [6.376, 10.614, 3.211], [9.864, 8.021, 6.643], [5.296, 10.893, 1.764], [8.693, 5.478, 8.493], [10.868, 7.277, 7.782], [3.708, 11.448, 2.222], [7.475, 4.006, 3.83], [2.655, 10.277, 3.062], [11.44, 1.824, 9.906], [8.372, 8.941, 6.911], [0.837, 0.895, 8.855], [5.776, 9.243, 2.085], [3.491, 5.304, 5.094], [10.6, 7.376, 9.511], [5.025, 5.93, 5.375], [3.238, 8.693, 3.478], [9.569, 6.175, 6.979], [0.08, 3.504, 10.29], [10.443, 5.842, 8.717], [6.309, 5.213, 4.487], [6.499, 4.961, 2.76], [1.468, 4.299, 9.529], [1.582, 2.38, 9.859], [3.498, 11.521, 3.945], [8.316, 7.405, 6.093], [10.561, 3.043, 9.006], [3.301, 9.96, 4.706], [2.223, 1.666, 8.172], [3.914, 9.558, 1.88]], "H": [[10.911, 3.561, 6.373], [2.343, 7.841, 3.429], [0.57, 9.528, 5.735], [2.909, 0.788, 4.467], [3.157, 0.591, 1.498], [0.918, 11.369, 9.151], [11.503, 2.163, 3.246], [2.362, 5.522, 0.397], [0.402, 7.328, 7.462], [0.683, 0.746, 6.233], [2.635, 9.966, 5.696], [11.505, 7.626, 10.26], [8.188, 9.975, 6.33], [2.268, 2.057, 10.791], [10.958, 1.154, 10.798], [2.025, 5.157, 10.145], [10.066, 0.871, 7.851], [1.486, 10.35, 2.833]], "Si": [[5.123, 0.071, 6.367], [3.111, 9.589, 9.132], [0.456, 7.225, 2.385], [7.933, 7.862, 4.083], [3.931, 7.263, 9.948], [9.737, 11.424, 0.588], [2.818, 3.359, 5.258], [8.767, 8.863, 0.02], [7.663, 3.713, 11.096], [9.583, 9.547, 3.669], [10.044, 4.961, 5.362], [11.057, 8.72, 5.241], [5.096, 1.229, 9.903], [1.898, 5.964, 6.382], [7.929, 10.976, 10.844], [6.099, 0.382, 0.259], [6.81, 8.003, 0.844], [3.684, 0.156, 8.286], [4.843, 2.379, 5.881], [2.875, 4.322, 3.098], [10.508, 9.176, 1.553], [3.503, 9.083, 11.463], [7.859, 6.355, 2.111], [8.274, 11.588, 3.46], [5.169, 7.737, 6.419], [9.167, 5.404, 0.215], [7.378, 2.178, 7.404], [4.766, 6.106, 3.345], [5.918, 1.965, 3.898], [4.568, 3.405, 9.009], [6.213, 6.863, 10.437], [1.371, 5.295, 1.489], [10.23, 2.654, 2.611], [7.425, 2.085, 1.133], [6.366, 4.968, 6.547], [5.417, 4.61, 10.941], [4.868, 4.119, 1.683], [11.082, 4.038, 0.662], [10.06, 9.258, 8.391], [6.447, 0.081, 8.321], [8.612, 3.482, 8.958], [0.146, 6.548, 4.647], [8.108, 1.913, 5.045], [5.381, 9.24, 10.143], [3.182, 7.604, 7.722]]}}, "run_times": ["melt and quenches on learned NEPs in LAMMPS, and an anneal on PET-MAD-S 1.6, 6 runs (111 to 115 atoms): 2,861 to 4,503 s each on 4 vCPUs (AMD EPYC, Intel Xeon).", "r²SCAN+rVV10 relaxation in VASP, 6 runs (111 to 115 atoms): 261 to 545 s each on 16 vCPUs (AMD EPYC, Intel Xeon).", "r²SCAN response to a field in VASP, 3 runs (111 to 115 atoms): 757 to 1,214 s each on 16 vCPUs (AMD EPYC, Intel Xeon).", "r²SCAN+rVV10 force constants in VASP, 3 runs (111 to 115 atoms): 548 to 654 s each on 16 vCPUs (AMD EPYC).", "r²SCAN+rVV10 elastic constants in VASP, 6 runs (111 to 115 atoms): 601 to 1,308 s each on 16 vCPUs (AMD EPYC, Intel Xeon).", "HSE06 levels in VASP, 4 runs (111 to 115 atoms): 51 to 81 s each on 16 vCPUs (AMD EPYC, Intel Xeon).", "r²SCAN optical spectrum in VASP, 4 runs (111 to 115 atoms): 202 to 367 s each on 16 vCPUs (AMD EPYC, Intel Xeon).", "r²SCAN response to a field in VASP (again, by damped steps, as the Born charges had missed their sum rule) (115 atoms): 4,133 s on 16 vCPUs (AMD EPYC).", "r²SCAN response to a field in VASP, with no result: 31 s on 16 vCPUs (Intel Xeon)."]}